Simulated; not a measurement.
{"formula": "Sc5GeS4", "space_group": "I4/m", "property": "electron–phonon coupling and superconductivity", "method": {"name": "Harmonic phonons and their coupling to the electrons by linear response in r²SCAN, without spin–orbit coupling, and then the isotropic Eliashberg equations, with an assumed μ* of 0.13, the conventional value (arXiv:cond-mat/9604124), which we take at the phonons' root mean square energy", "program": "dft", "known_error": "In our tests on 39 superconductors it gave 0.3 to 5.5 times the measured transition temperature, and typically 1.3 times, on 20 its λ was typically 1.5 times the value inferred from experiment, and a few metals that hardly superconduct, or don't, got transitions of up to 12 K."}, "notes": ["The mesh of phonons stands for a supercell 16 Å wide. The electrons' smearing of 0.4 eV, with which the phonons were calculated, can hide a weak charge-density wave. For the sums over the Fermi surface, the phonons and their coupling were interpolated onto a much denser mesh.", "Our own script gets the gap at 0 K, which is Δ and not 2Δ, from the isotropic transition by Mitrović's fit, the coherence length from that gap, and the penetration depth from λ and the plasma energy, as means over directions for a crystal without defects."], "caution": "Some of these results are doubtful; see the notes after them.", "values": {"electron_phonon_coupling_lambda": 0.4, "lambda_by_the_element_that_moves": {"Sc": 0.26, "Ge": 0.03, "S": 0.11}, "three_lowest_branches_share_of_lambda_percent": 11, "most_strongly_coupled_share_of_the_zone_that_gives_half_of_lambda_percent": 44, "superconducting_temperature_K": 0.44, "superconducting_temperature_at_other_mu_star_K": {"0.10": 1.0, "0.16": 0.14}, "superconducting_temperature_anisotropic_K": 0.54, "superconducting_temperature_by_mcmillans_formula_K": 0.5, "superconducting_temperature_by_allen_and_dynes_formula_K": 0.51, "superconducting_gap_meV": 0.068, "london_penetration_depth_nm": 49, "coherence_length_nm": 1400, "sommerfeld_coefficient_with_phonon_enhancement_mJ_per_K2_per_mol_of_formula_units": 14, "states_of_both_spins_at_fermi_level_per_eV_per_atom": 0.43, "plasma_energy_eV": 4.8, "root_mean_square_fermi_speed_1e6_m_per_s": 0.62, "coupling_weighted_logarithmic_mean_phonon_energy_meV": 22, "coupling_weighted_root_mean_square_phonon_energy_meV": 25, "lambda_times_mean_square_phonon_energy_meV2": 250, "phonon_energy_below_which_half_of_lambda_lies_meV": 21, "highest_phonon_energy_meV": 38}, "structure": {"cell": {"a": 8.351, "c": 5.269}, "sites": [["Sc", "2a", 0, 0, 0], ["Sc", "8h", 0.2007, 0.4003, 0], ["Ge", "2b", 0, 0, 0.5], ["S", "8h", 0.0998, 0.6986, 0]], "relaxed_in": "r²SCAN", "starting_structure": "a calculated one from the Alexandria database"}, "ground_state": {"method": "r²SCAN", "program": "dft", "energy_above_hull_meV_per_atom": 5, "magnetic_order": "none"}, "notes_on_the_results": {"notes": ["The anisotropic transition temperature is from equations that let the gap vary over the Fermi surface, and follow the density of states away from the Fermi level. At a quarter of that temperature, the middle 90% of the states at the Fermi level have gaps of 0.053 to 0.101 meV, a spread of 62% of their mean. With a transition under 1 K, that spread is unsure, and isn't among the values.", "With an eighth of the points on the mesh for the Fermi surface, λ comes out 1% lower, and the transition within 0.1 K. The full mesh's density of states is within 3% of the converged one. The phonons' own mesh wasn't refined. The phonons were calculated directly at none of the wavevectors that would double the primitive cell, so an instability there could be missed."]}, "run_times": {"this_property": ["r²SCAN single point, 2 runs (10 atoms): 6 s (45 k-points) and 8 s (500 k-points) on 4 vCPUs.", "r²SCAN relaxation (10 atoms, 256 k-points, 2 steps): 7 s on 4 vCPUs (AMD EPYC 9R45).", "r²SCAN DFPT electron–phonon coupling with its ground state, Boltzmann resistivity and Eliashberg equations (10 atoms, 6×6×6 k-mesh, 3×3×3 q-mesh, 16×16×16 fine k- and q-mesh): 3.6 h on 60 vCPUs (AMD EPYC).", "Together these used 218 vCPU-hours."]}}